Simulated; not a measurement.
{"formula": "SrHfN2", "space_group": "P4/nmm", "property": "band gap", "method": {"name": "HSE06, without phonons or spin–orbit coupling, but for the values that name the coupling", "program": "dft", "known_error": "In our tests on 150 semiconductors to which it gave 1 to 4 eV, HSE06 missed the measured gap by 0.3 eV on average, and was up to about 1 eV too narrow in ionic ones."}, "notes": ["The change that spin–orbit coupling makes to the gap is from HSE06 made self-consistent with it.", "In our tests on 16 gaps under 4 eV, HSE06 with the coupling was 0.2 eV narrower than measured on average, and it can be 1 eV narrower in an ionic crystal."], "caution": "The crystal's structure or ground state is in some doubt; see the notes after the results.", "values": {"band_gap_eV": 2.6, "gap_type": "direct", "valence_top_at": "Γ", "conduction_bottom_at": "Γ", "least_direct_gap_eV": 2.6, "band_gap_with_spin_orbit_eV": 2.52, "least_direct_gap_with_spin_orbit_eV": 2.52}, "structure": {"origin_choice": 2, "cell": {"a": 4.027, "c": 8.218}, "sites": [["Sr", "2c", 0.25, 0.25, 0.3574], ["Hf", "2c", 0.25, 0.25, 0.9072], ["N", "2a", 0.75, 0.25, 0], ["N", "2c", 0.25, 0.25, 0.6651]], "relaxed_in": "r²SCAN", "starting_structure": "a calculated one from the Open Quantum Materials Database"}, "ground_state": {"method": "r²SCAN", "program": "dft", "energy_above_hull_meV_per_atom": 0, "band_gap_eV": 1.97, "band_gap_with_spin_orbit_eV": 1.9, "magnetic_order": "none"}, "notes_on_the_results": {"notes": ["The remaining notes are on the crystal's structure and ground state.", "Only estimates put some other structures of this formula higher, so one may still be lower. They rest partly on stored DFT results in the DFT code's r²SCAN+rVV10, shifted by a fit to the scale of the DFT code's r²SCAN, and partly on a structure that a learned potential relaxed, and DFT didn't."]}, "run_times": {"this_property": ["HSE06 single point with band energies (8 atoms, 64 k-points, bands at 1 k-point): 14 s on 16 vCPUs (AMD EPYC).", "HSE06 single point (8 atoms, 32 k-points): 6 s on 16 vCPUs (AMD EPYC).", "HSE06+SOC single point (8 atoms, 32 k-points): 29 s on 16 vCPUs (AMD EPYC).", "Together these used 13 vCPU-minutes."]}}